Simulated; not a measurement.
{"material": "amorphous Ti₀.₆Si₀.₄O₂ on AlGaAs₂", "family": "amorphous insulators on silicon, germanium and other cubic channels", "design": {"channel": "AlGaAs2", "host": "Ti", "guest": "Si", "share": 0.4, "nitrogen": 0}, "what": "one cell of amorphous Ti₀.₆Si₀.₄O₂", "formula": "Ti21O70Si14", "method": "Quenched from the melt with the learned potential PET-MAD, which also gave the vibrations, and relaxed with its cell in r²SCAN (our DFT code). The gap with vibrations is from one snapshot, so its difference from the gap at rest is noisy. A gap is at Γ. It passes over one filled level for every 20 anions, and up to as many empty ones that are spread over fewer than ten atoms. The optical permittivity is from r²SCAN in VASP.", "check_against_measurements": {"summary": "This method failed its check, against internal photoemission from one group on 12 channels and photoemission from seven groups on silicon. Between channels, a change in the insulator's conduction edge over the channel's valence edge was 0.68 eV off (root mean square), where 0.5 was allowed and predicting no change gives 0.70. A change of insulator was 0.69 eV off for electrons, against 0.64, and 0.87 for holes, against 0.92. Without silica, both were about twice as far off as predicting no change. Against internal photoemission, the conduction edges of insulators other than silica lay 0.5 eV too low on silicon, on average, and 0.5 eV too high on germanium. Barriers for holes were 0.7 eV too high on average, and Al₂O₃'s and HfO₂'s on silicon 0.9 to 2.3 eV too high. Nine of the alloy channels weren't compared, SiGe among them. The channel's gap, which the barrier for electrons subtracts, is unchecked, as are the density, the permittivity and the bonds.", "properties": {}}, "caveats": ["By our own rule, a cell is partly crystallised if its cations' strongest Bragg peak is over half a perfect crystal's. Glassy ones have 0.15 to 0.4 of it, and some lie between.", "The hybrid's gaps of these glasses can miss those of real films by about 2 eV either way. Silica's is 9.9 eV against a measured 8.9 (Afanas'ev and Stesmans, 2000)."], "quench_ps": 13.8, "partly_crystallised": false, "density_g_cm3": 2.631, "optical_permittivity_zz": 3.096, "gap_ev": {"r2scan": 3.79, "hse06": 5.03, "dielectric_dependent_pbe0": 6.537, "dielectric_dependent_pbe0_with_vibrations": 6.335}, "cations": {"Si": {"anions_around": 4.0, "median_bond_angstrom": 1.618}, "Ti": {"anions_around": 4.952, "median_bond_angstrom": 1.867}}, "largest_force_left_ev_angstrom": 0.04, "structure_from_learned_potential": {"lattice_angstrom": [[11.699, 0.0, 0.0], [0.0, 11.699, 0.0], [0.0, 0.0, 11.699]], "sites_fractional": [["Si", 0.594, 0.1533, 0.2646], ["O", 0.1883, 0.9613, 0.4078], ["O", 0.8473, 0.3736, 0.752], ["Si", 0.9431, 0.377, 0.6504], ["O", 0.5928, 0.0385, 0.5366], ["O", 0.1429, 0.3035, 0.8963], ["O", 0.3423, 0.074, 0.5013], ["O", 0.5066, 0.2591, 0.927], ["O", 0.6004, 0.6187, 0.0522], ["O", 0.6889, 0.8338, 0.4515], ["O", 0.6843, 0.3965, 0.9497], ["O", 0.1702, 0.1308, 0.6168], ["O", 0.0274, 0.5331, 0.1571], ["O", 0.0785, 0.5308, 0.3768], ["Ti", 0.717, 0.9882, 0.4445], ["Si", 0.9151, 0.1687, 0.4789], ["Ti", 0.5989, 0.4116, 0.6095], ["O", 0.1944, 0.1643, 0.2933], ["Si", 0.8752, 0.6936, 0.7792], ["Ti", 0.9731, 0.0401, 0.0737], ["O", 0.3158, 0.9146, 0.6551], ["Si", 0.8346, 0.2447, 0.2359], ["Ti", 0.4093, 0.8567, 0.989], ["O", 0.3943, 0.69, 0.6636], ["O", 0.8592, 0.8234, 0.8264], ["O", 0.2812, 0.7524, 0.4875], ["O", 0.2866, 0.3767, 0.7455], ["Ti", 0.8147, 0.4481, 0.8851], ["O", 0.4019, 0.2142, 0.6397], ["O", 0.4133, 0.522, 0.1519], ["O", 0.4339, 0.0175, 0.964], ["O", 0.866, 0.9269, 0.3596], ["Ti", 0.196, 0.1297, 0.4478], ["Si", 0.1642, 0.403, 0.803], ["O", 0.3139, 0.5753, 0.3568], ["Ti", 0.6552, 0.7541, 0.1016], ["O", 0.6203, 0.27, 0.5593], ["O", 0.9999, 0.8779, 0.0037], ["O", 0.5112, 0.1401, 0.1545], ["Ti", 0.4408, 0.1533, 0.0191], ["Si", 0.1312, 0.6601, 0.8492], ["O", 0.8185, 0.0808, 0.521], ["Si", 0.8679, 0.8738, 0.9548], ["Ti", 0.3178, 0.9018, 0.4809], ["Ti", 0.2106, 0.4604, 0.3982], ["Ti", 0.0315, 0.9322, 0.3499], ["O", 0.512, 0.199, 0.3668], ["Ti", 0.3395, 0.6454, 0.2145], ["O", 0.6966, 0.2387, 0.2279], ["O", 0.4484, 0.7387, 0.25], ["Ti", 0.3665, 0.6258, 0.5224], ["Ti", 0.133, 0.8182, 0.0825], ["Si", 0.3326, 0.7927, 0.7319], ["Ti", 0.206, 0.2683, 0.1823], ["O", 0.7006, 0.5198, 0.5681], ["O", 0.9195, 0.4872, 0.571], ["O", 0.1755, 0.712, 0.2028], ["O", 0.7854, 0.7953, 0.0317], ["O", 0.8034, 0.5993, 0.8522], ["O", 0.8356, 0.6432, 0.4314], ["O", 0.1277, 0.7042, 0.979], ["O", 0.4118, 0.8284, 0.8384], ["O", 0.2099, 0.7466, 0.7748], ["O", 0.6566, 0.037, 0.3089], ["O", 0.0306, 0.7842, 0.376], ["O", 0.9055, 0.7087, 0.2223], ["O", 0.4542, 0.4446, 0.5555], ["O", 0.6809, 0.7535, 0.2586], ["Ti", 0.3255, 0.3624, 0.5988], ["O", 0.2368, 0.3028, 0.4768], ["O", 0.174, 0.529, 0.8561], ["O", 0.8347, 0.6866, 0.6482], ["O", 0.2589, 0.1165, 0.8317], ["O", 0.8475, 0.0095, 0.9793], ["O", 0.0279, 0.0932, 0.4407], ["O", 0.4684, 0.4824, 0.9367], ["O", 0.5098, 0.6579, 0.4596], ["O", 0.0863, 0.1072, 0.991], ["O", 0.0672, 0.3945, 0.707], ["O", 0.8998, 0.1418, 0.1665], ["O", 0.3841, 0.6894, 0.0284], ["O", 0.0083, 0.6595, 0.7878], ["O", 0.2531, 0.5063, 0.551], ["Si", 0.189, 0.1791, 0.9331], ["Ti", 0.8263, 0.7687, 0.3414], ["O", 0.0542, 0.9466, 0.1931], ["O", 0.2626, 0.8866, 0.051], ["O", 0.5755, 0.4017, 0.76], ["O", 0.0732, 0.3144, 0.124], ["Si", 0.5567, 0.3838, 0.8948], ["O", 0.8731, 0.2397, 0.3681], ["Ti", 0.5116, 0.1622, 0.5183], ["Si", 0.822, 0.5844, 0.5546], ["Ti", 0.5526, 0.7742, 0.3752], ["Si", 0.9767, 0.4146, 0.1118], ["O", 0.5496, 0.8532, 0.0591], ["O", 0.2492, 0.3869, 0.2596], ["O", 0.2821, 0.2039, 0.0423], ["O", 0.8688, 0.3684, 0.1853], ["Si", 0.4684, 0.5772, 0.0365], ["O", 0.9455, 0.2605, 0.5773], ["O", 0.4545, 0.89, 0.4138], ["Ti", 0.297, 0.0909, 0.6776], ["Ti", 0.0417, 0.6425, 0.2693], ["O", 0.934, 0.4279, 0.9801]]}, "structure_after_r2scan": {"lattice_angstrom": [[11.516, 0.04, 0.019], [0.04, 11.455, 0.031], [0.019, 0.031, 12.05]], "sites_fractional": [["Si", 0.5892, 0.1615, 0.2646], ["O", 0.182, 0.9571, 0.4126], ["O", 0.8534, 0.369, 0.7561], ["Si", 0.9471, 0.3775, 0.655], ["O", 0.5843, 0.0378, 0.5282], ["O", 0.1525, 0.3055, 0.8995], ["O", 0.3405, 0.0747, 0.4972], ["O", 0.5044, 0.2581, 0.9244], ["O", 0.6006, 0.6082, 0.0642], ["O", 0.6875, 0.8348, 0.4486], ["O", 0.6862, 0.3921, 0.9458], ["O", 0.1655, 0.1249, 0.6148], ["O", 0.0445, 0.5308, 0.1433], ["O", 0.0722, 0.5214, 0.3664], ["Ti", 0.7135, 0.992, 0.4404], ["Si", 0.9098, 0.1762, 0.4757], ["Ti", 0.5963, 0.4118, 0.6125], ["O", 0.203, 0.1571, 0.2942], ["Si", 0.8708, 0.7007, 0.7888], ["Ti", 0.9691, 0.0457, 0.0779], ["O", 0.324, 0.9133, 0.6508], ["Si", 0.8312, 0.2536, 0.2387], ["Ti", 0.4151, 0.8548, 0.9819], ["O", 0.4022, 0.6872, 0.6583], ["O", 0.8479, 0.8294, 0.8414], ["O", 0.2757, 0.7495, 0.4914], ["O", 0.2938, 0.3853, 0.7454], ["Ti", 0.8211, 0.4418, 0.8875], ["O", 0.3953, 0.2146, 0.636], ["O", 0.4007, 0.5165, 0.1413], ["O", 0.4477, 0.0176, 0.9568], ["O", 0.8644, 0.9313, 0.3559], ["Ti", 0.1935, 0.1323, 0.4471], ["Si", 0.1687, 0.4026, 0.8041], ["O", 0.3148, 0.5726, 0.3556], ["Ti", 0.6539, 0.7472, 0.1119], ["O", 0.6172, 0.2713, 0.5564], ["O", 0.9961, 0.8776, 0.0144], ["O", 0.5062, 0.1434, 0.1577], ["Ti", 0.4467, 0.151, 0.0192], ["Si", 0.134, 0.6678, 0.8469], ["O", 0.8153, 0.0839, 0.5182], ["Si", 0.8621, 0.8733, 0.9679], ["Ti", 0.3168, 0.9009, 0.4802], ["Ti", 0.2089, 0.4549, 0.3939], ["Ti", 0.0295, 0.9372, 0.3426], ["O", 0.5063, 0.2069, 0.3652], ["Ti", 0.3372, 0.639, 0.2165], ["O", 0.6911, 0.2512, 0.2276], ["O", 0.4548, 0.7289, 0.2438], ["Ti", 0.3678, 0.6237, 0.5221], ["Ti", 0.1409, 0.8216, 0.0791], ["Si", 0.343, 0.792, 0.7289], ["Ti", 0.2153, 0.2593, 0.1836], ["O", 0.7024, 0.5209, 0.5772], ["O", 0.9274, 0.4997, 0.5902], ["O", 0.179, 0.7154, 0.1972], ["O", 0.7882, 0.7863, 0.0447], ["O", 0.8087, 0.5967, 0.8591], ["O", 0.838, 0.6529, 0.4512], ["O", 0.1377, 0.7128, 0.9729], ["O", 0.4217, 0.8277, 0.833], ["O", 0.2176, 0.7474, 0.7709], ["O", 0.6553, 0.0434, 0.308], ["O", 0.0214, 0.782, 0.3591], ["O", 0.8923, 0.6767, 0.2325], ["O", 0.4489, 0.4473, 0.559], ["O", 0.6833, 0.7544, 0.2636], ["Ti", 0.3172, 0.3657, 0.6], ["O", 0.2306, 0.3002, 0.4749], ["O", 0.1669, 0.5312, 0.8543], ["O", 0.8255, 0.6958, 0.6628], ["O", 0.2549, 0.1115, 0.8284], ["O", 0.8384, 0.0109, 0.9934], ["O", 0.0247, 0.1019, 0.4337], ["O", 0.4702, 0.4853, 0.9322], ["O", 0.5112, 0.6534, 0.4546], ["O", 0.081, 0.106, 0.9864], ["O", 0.076, 0.3811, 0.7068], ["O", 0.8959, 0.1467, 0.1726], ["O", 0.3877, 0.6915, 0.0196], ["O", 0.0084, 0.6775, 0.7906], ["O", 0.245, 0.5067, 0.5439], ["Si", 0.1905, 0.1742, 0.9326], ["Ti", 0.8322, 0.7664, 0.3481], ["O", 0.0571, 0.955, 0.1929], ["O", 0.2696, 0.8963, 0.0465], ["O", 0.5751, 0.3976, 0.759], ["O", 0.0788, 0.3038, 0.127], ["Si", 0.5578, 0.383, 0.8907], ["O", 0.8639, 0.249, 0.3689], ["Ti", 0.5037, 0.1655, 0.5124], ["Si", 0.8225, 0.5927, 0.5706], ["Ti", 0.5518, 0.7722, 0.3702], ["Si", 0.9845, 0.4101, 0.1097], ["O", 0.5522, 0.8502, 0.0605], ["O", 0.2533, 0.381, 0.2613], ["O", 0.2836, 0.1926, 0.0399], ["O", 0.8749, 0.3769, 0.1882], ["Si", 0.4671, 0.5747, 0.0347], ["O", 0.9419, 0.2685, 0.5715], ["O", 0.4483, 0.8899, 0.4016], ["Ti", 0.2933, 0.0882, 0.6772], ["Ti", 0.0399, 0.6344, 0.2601], ["O", 0.9396, 0.4157, 0.9821]]}, "run_times": ["r²SCAN and HSE06 on the channel's crystal in our DFT code (8 atoms): 41 s on 16 vCPUs (AMD EPYC).", "melt, quench and vibrations of the glass with PET-MAD, 6 runs (105 atoms): 3,016 to 3,149 s each on 4 vCPUs (AMD EPYC).", "r²SCAN relaxation of the glass in our DFT code, 6 runs (105 atoms): 225 to 812 s each on 16 vCPUs (AMD EPYC, Intel Xeon).", "levels of the glass in our DFT code, once with HSE06 and twice with dielectric-dependent PBE0, 6 runs (105 atoms): 251 to 456 s each on 16 vCPUs (AMD EPYC, Intel Xeon).", "melt and quench of the insulator on the channel with PET-MAD, 10 runs (235 atoms): 505 to 1,388 s each on 16 vCPUs (AMD EPYC, Intel Xeon).", "r²SCAN relaxation of the stack in our DFT code, 10 runs (235 atoms): 285 to 1,510 s each on 16 vCPUs (AMD EPYC, Intel Xeon)."]}